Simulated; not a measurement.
{"formula": "CaNiGe2", "space_group": "Cmcm", "property": "surface energy and work function", "of": {"face": "(1 1 0)", "termination": "Ca, with Ge at 0.58 Å beneath it as cut"}, "method": {"name": "r²SCAN on a slab", "program": "our DFT code", "known_error": "In our r²SCAN tests, work functions were 0.2 eV too low on average and up to 0.7 (37 faces of 16 crystals), and five elements' mean surface energies within 21% of measurement; compounds' are untested."}, "notes": ["The slab has no spin, so any moment that Ni would take up at the face is left out.", "The surface stress is rough: in our test on one face of a metal, it went from 0.8 to 1.9 N/m with the mesh and the thickness.", "The cut breaks 22.5 Ca–Ge (3.13 to 3.33 Å), 11.2 Ca–Ni (3.16 Å) and 5.6 Ni–Ge (2.43 Å) bonds per nm², for the two new faces together.", "The slab is bare and stoichiometric. A learned potential (PET-OMat) chose its cut and starting positions, from which r²SCAN relaxed it. A reconstruction may have been missed, and no other thickness was tried."], "caution": "The crystal's structure or ground state is in some doubt; see the notes after the results.", "structure": {"cell": {"a": 4.211, "b": 17.066, "c": 4.054}, "sites": [["Ca", "4c", 0, 0.1083, 0.25], ["Ni", "4c", 0, 0.3211, 0.25], ["Ge", "4c", 0, 0.457, 0.25], ["Ge", "4c", 0, 0.7505, 0.25]], "relaxed_in": "r²SCAN", "starting_structure": "a calculated one from the Materials Project", "slab": {"atoms": 24, "thickness_A": 12.3, "surface_cell": {"a": 4.05, "b": 8.79, "gamma": 90.0}}}, "values": {"surface_energy_J_per_m2": 0.94, "work_function_eV": 3.19, "tensile_surface_stress_averaged_over_directions_N_per_m": 1.2, "outer_atoms_move_out_from_slab_middle_A": {"Ca": -0.22}}, "ground_state": {"method": "r²SCAN", "program": "our DFT code", "energy_above_hull_meV_per_atom": 0, "magnetic_order": "none"}, "repeats": [{"of": "a slab", "report": ["VASP repeated this slab, with its atoms where our DFT code left them. Its figures, with our DFT code's in brackets, are: surface energy 0.95 J/m² (0.94 J/m²); surface stress 1.2 N/m (1.2 N/m); work function 3.19 eV (3.19 eV).", "Its runs were for 2 slabs together."]}], "notes_on_the_results": {"notes": ["The remaining notes are on the crystal's structure and ground state.", "Learned potentials relaxed some other structures of this formula and put them higher, and DFT didn't calculate them, so one may still be lower."]}, "run_times": {"this_property": ["The learned potential PET-OMat, first guess at the structure, which DFT may not use (8 atoms): 16 s on 4 vCPUs (AMD EPYC).", "The learned potential PET-OMat, screening and relaxations of candidate slabs, 3 runs (at most 112 atoms): from 27 s (1 face) to 3.2 min (14 faces) on 16 vCPUs, summing to 4.2 min.", "Our DFT code, r²SCAN relaxation in a fixed cell, 3 runs (cell with vacuum, 5 steps): from 34 s (24 atoms, 45 k-points) to 59 s (40 atoms, 27 k-points) on 16 vCPUs (AMD EPYC), summing to 2.3 min.", "Our DFT code, r²SCAN single point, 6 runs: from 20 s (8 atoms, 1,736 k-points) to 56 s (40 atoms, 56 k-points, cell with vacuum) on 16 vCPUs (AMD EPYC), summing to 3.9 min.", "Together these used 2.8 vCPU-hours.", "These runs were for 3 cuts of its faces together."]}}